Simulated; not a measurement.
{"formula": "WTe2", "space_group": "P-6m2", "property": "band gap under pressure", "method": {"name": "r²SCAN+rVV10, from cells of slightly less and more volume with the shape and atoms relaxed, at 0 K", "program": "dft", "known_error": "In our tests of r²SCAN on nine mostly stiff crystals without moments, the gap's dE/d ln V was on average 1.0 eV from the measured one and its dE/dP 7 meV per GPa, though a soft crystal's error per GPa can be many times that."}, "notes": ["Its molecules, chains or layers are only weakly bound to one another, so the modulus, and any slope per GPa, is rough.", "The slopes leave out spin–orbit coupling, which can change them.", "The remaining notes are on the crystal's structure and ground state.", "Without spin–orbit coupling, a narrow gap in r²SCAN+rVV10 of a compound of Sb, Te, Hg or Tl can be too wide as well as too narrow.", "With spin–orbit coupling a gap in r²SCAN+rVV10 is usually too narrow, so it needn't be nearer the real one than the gap without."], "caution": "Some of these results are doubtful; see the notes after them.", "values": {"gap_slope_with_pressure_meV_per_GPa": null, "gap_slope_with_log_volume_eV": null, "least_direct_gap_slope_with_log_volume_eV": -0.39, "hydrostatic_bulk_modulus_GPa": 30.3}, "structure": {"cell": {"a": 3.543, "c": 28.902}, "sites": [["W", "1a", 0, 0, 0], ["W", "1d", "1/3", "2/3", 0.5], ["W", "2g", 0, 0, 0.2526], ["Te", "2g", 0, 0, 0.4378], ["Te", "2h", "1/3", "2/3", 0.0622], ["Te", "2i", "2/3", "1/3", 0.1904], ["Te", "2i", "2/3", "1/3", 0.3148]], "relaxed_in": "r²SCAN+rVV10", "starting_structure": "a calculated one from the Open Quantum Materials Database"}, "ground_state": {"method": "r²SCAN+rVV10", "program": "dft", "energy_above_hull_meV_per_atom": 40, "band_gap_eV": 1.09, "band_gap_with_spin_orbit_eV": 0.77, "magnetic_order": "none"}, "notes_on_the_results": {"notes": ["With 2% less and more volume (steps of 0.02 in ln V), and the shape and atoms relaxed, the pressure changes by +0.67 and −0.54 GPa, which is a bulk modulus of 30.3 GPa. Each 1% of volume changes a by 0.12% and c by 0.75%.", "The r²SCAN+rVV10 gap changes by −29 meV when squeezed and by −3 meV when stretched. Those make no single slope, as the top of the valence bands moves to another k-point when stretched. The squeezed side alone gives a dE/d ln V of 1.43 eV and the stretched side −0.17, and neither counts as a result.", "The least direct gap changes by +6 meV when squeezed and by −10 meV when stretched, so its dE/d ln V is −0.39 eV and its dE/dP is 12.9 meV per GPa.", "A slope of under 1 eV in the volume is within the method's error, so even its sign is unsure.", "The remaining notes are on the crystal's structure and ground state.", "The crystal lies 40 meV per atom above another structure of this formula, one from the Materials Project in space group Pmn2_1."]}, "run_times": {"this_property": ["r²SCAN+rVV10 relaxation in a fixed cell, 5 runs (12 atoms, 242 k-points): from 15 s (1 step) to 25 s (3 steps) on 16 vCPUs (AMD EPYC), summing to 1.8 min.", "r²SCAN+rVV10 single point with band energies, 3 runs (12 atoms, 49 k-points, bands at 21 k-points): 19 to 21 s each on 4 vCPUs (AMD EPYC), summing to 61 s.", "Together these used 32 vCPU-minutes."]}}